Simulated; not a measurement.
{"formula": "AgTa2F11", "space_group": "Ibam", "property": "Bader charges", "method": {"name": "r²SCAN, with Bader's analysis of the density", "program": "our DFT code", "known_error": "In our tests on over 100 crystals, our DFT code's and VASP's mean charges of an element differed by 0.01 e in the median, and by about 0.3 e at most, in perchlorates, where our DFT code's match a calculation with all the electrons."}, "notes": ["Sites are numbered by element in the order of the structure's list, and are given only where an element's atoms differ by 0.05 e or more.", "A Bader charge is not an oxidation state: in a salt it's usually smaller, and in an alloy it also counts how the atoms share the space.", "Our own script averages the atoms' charges, and gives any maximum of the density on a bond between two like atoms of a non-metal or metalloid to those atoms.", "The values leave out spin–orbit coupling.", "The remaining notes are on the crystal's structure and ground state.", "r²SCAN puts Cu's and Ag's filled d levels too high, so such a compound's gap is typically 1 to 2 eV too narrow, and can close.", "With spin–orbit coupling a gap in r²SCAN is usually too narrow, so it needn't be nearer the real one than the gap without."], "structure": {"cell": {"a": 7.798, "b": 10.058, "c": 10.881}, "sites": [["Ag", "4a", 0, 0, 0.25], ["Ta", "8j", 0.1197, 0.3159, 0], ["F", "4d", 0.5, 0, 0], ["F", "8j", 0.1314, 0.7117, 0], ["F", "16k", 0.1033, 0.1836, 0.1234], ["F", "16k", 0.2438, 0.4077, 0.1228]], "relaxed_in": "r²SCAN", "starting_structure": "a calculated one from the Alexandria database"}, "values": {"mean_charges_e": {"Ag": 0.9, "Ta": 3.29, "F": -0.68}, "charges_of_unlike_sites_e": {"F1": -0.72, "F2": -0.71, "F3": -0.67, "F4": -0.67}, "mean_basin_volumes_Å3": {"Ag": 18.6, "Ta": 8.8, "F": 14.5}}, "ground_state": {"method": "r²SCAN", "program": "our DFT code", "energy_above_hull_meV_per_atom": 35, "magnetic_order": "none"}, "notes_on_the_results": {"notes": ["The basins leave out 8% of the cell, where the density is under 0.001 electrons per bohr³."]}, "run_times": {"this_property": ["Our DFT code, r²SCAN single point with Bader charges (28 atoms, 96 k-points): 16 s on 16 vCPUs (AMD EPYC)."]}}